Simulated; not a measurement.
{"material": "amorphous B₀.₉Ti₀.₁O₁.₅₅ on InGaAs₂", "family": "amorphous insulators on silicon, germanium and other cubic channels", "design": {"channel": "InGaAs2", "host": "B", "guest": "Ti", "share": 0.1, "nitrogen": 0}, "what": "one cell of amorphous B₀.₉Ti₀.₁O₁.₅₅", "formula": "Ti5B46O79", "method": "Quenched from the melt with the learned potential PET-MAD, which also gave the vibrations, and relaxed with its cell in r²SCAN (our DFT code). The gap with vibrations is from one snapshot, so its difference from the gap at rest is noisy. A gap is at Γ. It passes over one filled level for every 20 anions, and up to as many empty ones that are spread over fewer than ten atoms. The optical permittivity is from r²SCAN in VASP.", "check_against_measurements": {"summary": "This method failed its check, against internal photoemission from one group on 12 channels and photoemission from seven groups on silicon. Between channels, a change in the insulator's conduction edge over the channel's valence edge was 0.68 eV off (root mean square), where 0.5 was allowed and predicting no change gives 0.70. A change of insulator was 0.69 eV off for electrons, against 0.64, and 0.87 for holes, against 0.92. Without silica, both were about twice as far off as predicting no change. Against internal photoemission, the conduction edges of insulators other than silica lay 0.5 eV too low on silicon, on average, and 0.5 eV too high on germanium. Barriers for holes were 0.7 eV too high on average, and Al₂O₃'s and HfO₂'s on silicon 0.9 to 2.3 eV too high. Nine of the alloy channels weren't compared, SiGe among them. The channel's gap, which the barrier for electrons subtracts, is unchecked, as are the density, the permittivity and the bonds.", "properties": {}}, "caveats": ["By our own rule, a cell is partly crystallised if its cations' strongest Bragg peak is over half a perfect crystal's. Glassy ones have 0.15 to 0.4 of it, and some lie between.", "The hybrid's gaps of these glasses can miss those of real films by about 2 eV either way. Silica's is 9.9 eV against a measured 8.9 (Afanas'ev and Stesmans, 2000)."], "quench_ps": 14.7, "partly_crystallised": false, "density_g_cm3": 1.681, "optical_permittivity_zz": 2.164, "gap_ev": {"r2scan": 4.692, "hse06": 6.068, "dielectric_dependent_pbe0": 9.205, "dielectric_dependent_pbe0_with_vibrations": 8.64}, "cations": {"B": {"anions_around": 3.0, "median_bond_angstrom": 1.367}, "Ti": {"anions_around": 4.4, "median_bond_angstrom": 1.816}}, "largest_force_left_ev_angstrom": 0.052, "structure_from_learned_potential": {"lattice_angstrom": [[12.343, 0.0, 0.0], [0.0, 12.343, 0.0], [0.0, 0.0, 12.343]], "sites_fractional": [["B", 0.6174, 0.9968, 0.4643], ["B", 0.3189, 0.4053, 0.0445], ["B", 0.6203, 0.6012, 0.2059], ["O", 0.771, 0.3117, 0.1715], ["O", 0.5671, 0.3487, 0.6705], ["B", 0.1378, 0.1424, 0.9307], ["B", 0.0916, 0.6086, 0.487], ["B", 0.4175, 0.6369, 0.2086], ["O", 0.4762, 0.2518, 0.408], ["O", 0.6623, 0.9976, 0.5646], ["O", 0.1344, 0.5489, 0.5707], ["B", 0.4463, 0.043, 0.8002], ["O", 0.9045, 0.2559, 0.2954], ["O", 0.6307, 0.6131, 0.6137], ["O", 0.1177, 0.5828, 0.3826], ["O", 0.3977, 0.7077, 0.1249], ["O", 0.121, 0.9266, 0.9769], ["B", 0.472, 0.1443, 0.4333], ["B", 0.1797, 0.3194, 0.7283], ["O", 0.0288, 0.6978, 0.5027], ["B", 0.0175, 0.904, 0.2894], ["O", 0.4302, 0.4404, 0.7588], ["O", 0.5958, 0.7144, 0.8911], ["O", 0.1867, 0.4586, 0.252], ["O", 0.2206, 0.4293, 0.9994], ["B", 0.5506, 0.0385, 0.9639], ["O", 0.329, 0.5898, 0.2579], ["O", 0.9576, 0.8221, 0.0097], ["O", 0.2449, 0.0048, 0.1022], ["Ti", 0.7556, 0.6406, 0.6878], ["O", 0.3819, 0.9248, 0.3989], ["O", 0.5296, 0.3033, 0.8546], ["O", 0.069, 0.3976, 0.3898], ["B", 0.3898, 0.3167, 0.3856], ["O", 0.7734, 0.5451, 0.8009], ["O", 0.4538, 0.0419, 0.9119], ["B", 0.9382, 0.1924, 0.6121], ["O", 0.934, 0.1025, 0.6745], ["O", 0.1321, 0.189, 0.3175], ["B", 0.9545, 0.8863, 0.4676], ["B", 0.2146, 0.1109, 0.108], ["O", 0.7454, 0.0468, 0.0721], ["B", 0.2041, 0.9168, 0.0492], ["B", 0.2191, 0.4346, 0.8877], ["O", 0.7196, 0.7031, 0.0377], ["O", 0.6704, 0.957, 0.2196], ["O", 0.046, 0.139, 0.8707], ["B", 0.0839, 0.458, 0.6071], ["B", 0.548, 0.6149, 0.8808], ["B", 0.1264, 0.9616, 0.4377], ["O", 0.892, 0.8241, 0.5352], ["B", 0.3248, 0.0068, 0.4465], ["Ti", 0.9319, 0.063, 0.818], ["B", 0.9302, 0.7212, 0.5481], ["O", 0.3457, 0.4372, 0.1457], ["B", 0.4965, 0.3241, 0.9596], ["O", 0.5571, 0.0037, 0.0688], ["O", 0.6066, 0.5213, 0.8959], ["B", 0.6382, 0.2698, 0.6379], ["O", 0.0426, 0.94, 0.5073], ["O", 0.9737, 0.4559, 0.6019], ["O", 0.9848, 0.1944, 0.5108], ["O", 0.3165, 0.8379, 0.2413], ["Ti", 0.688, 0.3892, 0.0812], ["O", 0.858, 0.765, 0.1646], ["B", 0.2333, 0.2147, 0.2797], ["O", 0.6607, 0.1827, 0.7017], ["B", 0.8979, 0.3781, 0.5866], ["B", 0.5089, 0.3636, 0.764], ["O", 0.5693, 0.3104, 0.0409], ["B", 0.7421, 0.0781, 0.9653], ["B", 0.3996, 0.8791, 0.3003], ["O", 0.4414, 0.6086, 0.8546], ["O", 0.8936, 0.2875, 0.6512], ["O", 0.2558, 0.8192, 0.0599], ["O", 0.73, 0.3123, 0.358], ["O", 0.6433, 0.0721, 0.91], ["O", 0.6432, 0.5075, 0.153], ["O", 0.2207, 0.9972, 0.4801], ["O", 0.5018, 0.8749, 0.2571], ["B", 0.9407, 0.8226, 0.1186], ["O", 0.2971, 0.282, 0.3395], ["O", 0.1628, 0.359, 0.8315], ["O", 0.238, 0.1311, 0.883], ["O", 0.3947, 0.4246, 0.4128], ["O", 0.1435, 0.3708, 0.6391], ["Ti", 0.0217, 0.2586, 0.3823], ["B", 0.0207, 0.8904, 0.9478], ["O", 0.9329, 0.8849, 0.3584], ["O", 0.5834, 0.4818, 0.4674], ["B", 0.5635, 0.5625, 0.5461], ["B", 0.8025, 0.2941, 0.2761], ["B", 0.3241, 0.7896, 0.141], ["O", 0.3914, 0.3549, 0.9756], ["O", 0.7294, 0.849, 0.9128], ["O", 0.7567, 0.7758, 0.7383], ["B", 0.7626, 0.7171, 0.1402], ["B", 0.7571, 0.8626, 0.8056], ["O", 0.7003, 0.6773, 0.2231], ["O", 0.366, 0.0954, 0.7466], ["O", 0.5184, 0.6166, 0.2461], ["O", 0.1134, 0.9455, 0.3278], ["O", 0.8701, 0.6451, 0.6], ["O", 0.6302, 0.9095, 0.3987], ["O", 0.7625, 0.4337, 0.9595], ["O", 0.1383, 0.1556, 0.0411], ["O", 0.6807, 0.2739, 0.537], ["B", 0.1261, 0.4801, 0.3422], ["B", 0.2771, 0.1511, 0.7827], ["O", 0.8306, 0.1143, 0.9145], ["O", 0.5645, 0.0865, 0.4249], ["B", 0.4691, 0.485, 0.4641], ["O", 0.2678, 0.1736, 0.1837], ["O", 0.8282, 0.3935, 0.5016], ["B", 0.2848, 0.4965, 0.2196], ["O", 0.5237, 0.9914, 0.7401], ["B", 0.7179, 0.5009, 0.8852], ["B", 0.3833, 0.5211, 0.8179], ["B", 0.6826, 0.7541, 0.948], ["B", 0.5988, 0.9135, 0.2922], ["O", 0.9778, 0.9266, 0.8528], ["O", 0.3742, 0.1034, 0.4665], ["O", 0.4506, 0.5708, 0.5363], ["O", 0.235, 0.2254, 0.7123], ["O", 0.0116, 0.8805, 0.1818], ["B", 0.656, 0.0023, 0.1206], ["O", 0.7767, 0.9642, 0.7651], ["B", 0.7434, 0.3287, 0.4665], ["O", 0.2748, 0.5174, 0.838], ["Ti", 0.6579, 0.038, 0.7042]]}, "structure_after_r2scan": {"lattice_angstrom": [[12.126, -0.393, -0.348], [-0.393, 13.41, -0.125], [-0.348, -0.125, 12.173]], "sites_fractional": [["B", 0.6204, 0.0247, 0.4343], ["B", 0.3197, 0.4118, 0.055], ["B", 0.6053, 0.6346, 0.2119], ["O", 0.7825, 0.3715, 0.2014], ["O", 0.5596, 0.3386, 0.6812], ["B", 0.1458, 0.1311, 0.9356], ["B", 0.1053, 0.5824, 0.5086], ["B", 0.3955, 0.6414, 0.2172], ["O", 0.4858, 0.2522, 0.3652], ["O", 0.6456, 0.0337, 0.5439], ["O", 0.1412, 0.5263, 0.5947], ["B", 0.4225, 0.0325, 0.7719], ["O", 0.8939, 0.2633, 0.3012], ["O", 0.6628, 0.5971, 0.6126], ["O", 0.1233, 0.5533, 0.4032], ["O", 0.3655, 0.7069, 0.1371], ["O", 0.1149, 0.9244, 0.9741], ["B", 0.4908, 0.1561, 0.3988], ["B", 0.1781, 0.3013, 0.7339], ["O", 0.0583, 0.6712, 0.5213], ["B", 0.03, 0.8981, 0.295], ["O", 0.4259, 0.4278, 0.7598], ["O", 0.582, 0.7133, 0.8613], ["O", 0.1874, 0.4417, 0.27], ["O", 0.2197, 0.427, 0.0036], ["B", 0.5367, 0.0223, 0.9372], ["O", 0.3125, 0.5849, 0.2632], ["O", 0.9366, 0.8424, 0.0064], ["O", 0.2501, 0.993, 0.1083], ["Ti", 0.7775, 0.6531, 0.7009], ["O", 0.3994, 0.9505, 0.387], ["O", 0.5354, 0.3245, 0.8741], ["O", 0.0747, 0.3798, 0.4079], ["B", 0.3964, 0.3085, 0.3713], ["O", 0.7802, 0.5873, 0.8305], ["O", 0.4357, 0.0185, 0.884], ["B", 0.9441, 0.1825, 0.6078], ["O", 0.9357, 0.0965, 0.6653], ["O", 0.1193, 0.1881, 0.3041], ["B", 0.9962, 0.8562, 0.4788], ["B", 0.224, 0.0902, 0.1201], ["O", 0.7432, 0.041, 0.0457], ["B", 0.1991, 0.9126, 0.0515], ["B", 0.2186, 0.4173, 0.8903], ["O", 0.6904, 0.7367, 0.0279], ["O", 0.6746, 0.953, 0.1929], ["O", 0.0461, 0.1322, 0.8784], ["B", 0.0897, 0.4399, 0.6271], ["B", 0.54, 0.6164, 0.8639], ["B", 0.1525, 0.9615, 0.4428], ["O", 0.94, 0.7983, 0.5507], ["B", 0.3491, 0.0248, 0.4393], ["Ti", 0.93, 0.0631, 0.8103], ["B", 0.9693, 0.7039, 0.5722], ["O", 0.3435, 0.4388, 0.1615], ["B", 0.5025, 0.3523, 0.9763], ["O", 0.5507, 0.9905, 0.0424], ["O", 0.6046, 0.5416, 0.9001], ["B", 0.6211, 0.2625, 0.6466], ["O", 0.0857, 0.9166, 0.5169], ["O", 0.9772, 0.4362, 0.6306], ["O", 0.9887, 0.187, 0.507], ["O", 0.3112, 0.8376, 0.2521], ["Ti", 0.6955, 0.4398, 0.11], ["O", 0.8398, 0.7912, 0.1617], ["B", 0.2288, 0.2021, 0.2849], ["O", 0.6373, 0.1805, 0.7075], ["B", 0.9006, 0.3594, 0.6058], ["B", 0.5069, 0.3628, 0.7738], ["O", 0.5785, 0.3577, 0.0626], ["B", 0.7324, 0.0718, 0.9394], ["B", 0.4021, 0.8918, 0.2953], ["O", 0.4322, 0.5949, 0.832], ["O", 0.9067, 0.2678, 0.6537], ["O", 0.2398, 0.8203, 0.0656], ["O", 0.7241, 0.3082, 0.3704], ["O", 0.6277, 0.0614, 0.8842], ["O", 0.6464, 0.5491, 0.174], ["O", 0.2476, 0.0116, 0.4802], ["O", 0.4987, 0.8865, 0.2422], ["B", 0.9278, 0.84, 0.1172], ["O", 0.2908, 0.2746, 0.3445], ["O", 0.1711, 0.3323, 0.8418], ["O", 0.2409, 0.1247, 0.8812], ["O", 0.4092, 0.4064, 0.4094], ["O", 0.1492, 0.359, 0.649], ["Ti", 0.0209, 0.2521, 0.3816], ["B", 0.0066, 0.9003, 0.9449], ["O", 0.9643, 0.8511, 0.3685], ["O", 0.6049, 0.4668, 0.4687], ["B", 0.5895, 0.5441, 0.546], ["B", 0.8002, 0.3151, 0.2924], ["B", 0.3064, 0.7889, 0.1506], ["O", 0.3943, 0.3714, 0.9874], ["O", 0.7019, 0.8571, 0.8866], ["O", 0.7615, 0.7835, 0.7243], ["B", 0.7365, 0.7521, 0.1329], ["B", 0.738, 0.8675, 0.7812], ["O", 0.6706, 0.7216, 0.2155], ["O", 0.3406, 0.0857, 0.7269], ["O", 0.5019, 0.6295, 0.2509], ["O", 0.1226, 0.9557, 0.332], ["O", 0.908, 0.645, 0.6391], ["O", 0.6401, 0.9394, 0.3791], ["O", 0.7657, 0.4856, 0.9891], ["O", 0.1543, 0.1357, 0.0479], ["O", 0.6591, 0.2674, 0.5434], ["B", 0.1301, 0.4591, 0.3614], ["B", 0.2638, 0.1405, 0.7746], ["O", 0.8174, 0.1109, 0.8857], ["O", 0.5786, 0.1028, 0.3759], ["B", 0.4885, 0.4654, 0.4631], ["O", 0.2742, 0.1433, 0.209], ["O", 0.8186, 0.3785, 0.5303], ["B", 0.2794, 0.4896, 0.2328], ["O", 0.4973, 0.9948, 0.7049], ["B", 0.7196, 0.5392, 0.9069], ["B", 0.3765, 0.5042, 0.8087], ["B", 0.6604, 0.7683, 0.9261], ["B", 0.6026, 0.9254, 0.2715], ["O", 0.9613, 0.9372, 0.8497], ["O", 0.4034, 0.1165, 0.4552], ["O", 0.474, 0.5461, 0.5346], ["O", 0.2177, 0.2109, 0.71], ["O", 0.0099, 0.8886, 0.1838], ["B", 0.655, 0.9944, 0.0939], ["O", 0.748, 0.9602, 0.7375], ["B", 0.731, 0.3197, 0.4818], ["O", 0.2681, 0.4929, 0.8328], ["Ti", 0.637, 0.0453, 0.6897]]}, "run_times": ["r²SCAN and HSE06 on the channel's crystal in our DFT code (8 atoms): 279 s on 16 vCPUs (AMD EPYC).", "melt, quench and vibrations of the glass with PET-MAD, 6 runs (130 atoms): 2,050 to 2,421 s each on 4 vCPUs (Intel Xeon).", "r²SCAN relaxation of the glass in our DFT code, 6 runs (130 atoms): 234 to 874 s each on 16 vCPUs (AMD EPYC).", "levels of the glass in our DFT code, once with HSE06 and twice with dielectric-dependent PBE0, 6 runs (130 atoms): 256 to 439 s each on 16 vCPUs (AMD EPYC).", "melt and quench of the insulator on the channel with PET-MAD, 10 runs (276 atoms): 1,134 to 2,236 s each on 16 vCPUs (AMD EPYC).", "r²SCAN relaxation of the stack in our DFT code, 10 runs (276 atoms): 348 to 703 s each on 16 vCPUs (AMD EPYC, Intel Xeon)."]}